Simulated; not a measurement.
{"formula": "YRuRh2Ga4", "space_group": "R-3m", "property": "orbital make-up of the electronic states", "method": {"name": "r²SCAN, with Löwdin's projections of the states", "program": "our DFT code", "known_error": "In our tests on 61 crystals, our DFT code and VASP agreed within 0.05 eV on a centre and 1 point on a share nine times in ten, but another choice of orbitals often changes a share by 10 to 60% of itself, and typically moves a centre by 0.1 eV, or by 0.3 for an early metal's d and 0.7 for a metal's p."}, "notes": ["Our DFT code projects the states on free atoms' orbitals, made orthogonal by Löwdin's method, and our own script averages over energy, so counts and shares are approximate.", "A shell's centre is the mean energy of the middle 80% of its filled states, over all its element's atoms, and its marks are the means around their 10% and 90% points. Its count includes its share of the bonds, so a formally empty shell has one too.", "Energies are from the Fermi level, and states are counted down to −12 eV, or −17 for Y 4d, Ga 4s and Ga 4p. A shell may have gaps between its marks, so its centre is a mean and needn't be a level. Weight in a distant band can pull a mark far out, and the centre too.", "Densities of states are of both spins, and are converged to about 5%, except beside narrow peaks and in dips. Those at the Fermi level are averaged over about 0.1 eV, so beside a steep edge they take in its tail.", "The rest of the states lies in shells that aren't named, such as most elements' outer s, or in no orbital, as between the atoms. Most metals' empty p shells aren't projected on, so their neighbours' counts and shares take in part of that weight.", "The d shell of Y is wide enough to take in part of the neighbours' states, so its weight in the filled states and at the Fermi level can be too high."], "structure": {"cell": {"a": 4.185, "c": 25.702}, "sites": [["Y", "3a", 0, 0, 0], ["Ru", "3b", 0, 0, 0.5], ["Rh", "6c", 0, 0, 0.2385], ["Ga", "6c", 0, 0, 0.1327], ["Ga", "6c", 0, 0, 0.4015]], "relaxed_in": "r²SCAN", "starting_structure": "a calculated one from the Alexandria database"}, "values": {"filled_shells": {"Y 4d": {"electrons_per_atom": 2.0, "centre_eV": -2.14, "lower_mark_eV": -6.4, "upper_mark_eV": -0.3}, "Ru 4d": {"electrons_per_atom": 7.6, "centre_eV": -2.34, "lower_mark_eV": -5.4, "upper_mark_eV": -0.8}, "Rh 4d": {"electrons_per_atom": 8.4, "centre_eV": -2.62, "lower_mark_eV": -4.8, "upper_mark_eV": -1.1}, "Ga 4s": {"electrons_per_atom": 1.0, "centre_eV": -7.12, "lower_mark_eV": -9.4, "upper_mark_eV": -3.0}, "Ga 4p": {"electrons_per_atom": 2.0, "centre_eV": -3.6, "lower_mark_eV": -7.8, "upper_mark_eV": -1.0}}, "states_at_the_fermi_level_per_eV_per_atom": 0.32, "mean_states_per_eV_per_atom_in_ranges_from_the_fermi_level": {"−1.5 to 0 eV": 0.71, "−0.3 to 0 eV": 0.35, "0 to 0.3 eV": 0.33, "0 to 1.5 eV": 0.41}, "shares_at_the_fermi_level_percent": {"Rh 4d": 29, "Ga 4p": 25, "Y 4d": 24, "Ru 4d": 16, "Ga 4s": 2, "the rest": 4}, "states_at_the_fermi_level_per_eV_per_atom_of_its_element": {"Y 4d": 0.61, "Ru 4d": 0.41, "Rh 4d": 0.37, "Ga 4s": 0.013, "Ga 4p": 0.16}}, "ground_state": {"method": "r²SCAN", "program": "our DFT code", "energy_above_hull_meV_per_atom": 55, "magnetic_order": "none"}, "notes_on_the_results": {"notes": ["Within 1.5 eV of the Fermi level the density of states, per eV and atom and averaged over about 0.1 eV, is highest (1.42) at the lower end of that range. Within 1.5 eV of the Fermi level it is lowest (0.26) at +0.55 eV."]}, "run_times": {"this_property": ["Our DFT code, r²SCAN single point with density of states (8 atoms, 10×10×10 k-mesh, 18×18×18 k-mesh for the density of states): 27 s on 16 vCPUs (AMD EPYC)."]}}